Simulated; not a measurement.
{"formula": "CH3Cl3Sn", "space_group": "Pnma", "property": "Mössbauer parameters", "of": {"nucleus": "119Sn"}, "method": {"name": "r²SCAN+rVV10", "program": "dft", "known_error": "In our tests its isomer shifts missed 27 measured ones by 0.12 mm/s on average, and its splittings were typically a quarter off, and too large for tin(II)."}, "notes": ["The parameters are for atoms at rest. Velocities are for the γ ray of 23.87 keV. The splitting has the sign of eQVzz, for the excited level's tabulated quadrupole moment Q of −132 mb (Stone, IAEA, INDC(NDS)-0833, 2021).", "The isomer shift is against CaSnO₃ or SnO₂, from the density at the nucleus by a straight line that is fitted to the measured shifts of 27 sites. How well it ranks similar crystals hasn't been tested.", "Spin–orbit coupling is left out, which can move the gradients at and beside Sn. In our tests it moved some heavy elements' by next to nothing, and Bi's in Bi₂Se₃ by over half.", "The remaining notes are on the crystal's structure and ground state.", "In a crystal of molecules, the gap in r²SCAN+rVV10 was typically 35 to 45% narrower than by G₀W₀ in our tests."], "structure": {"cell": {"a": 6.317, "b": 9.497, "c": 10.169}, "sites": [["Sn", "4c", -0.0002, 0.25, 0.0249], ["C", "4c", 0.1647, 0.25, 0.477], ["H", "4c", 0.115, 0.25, 0.3746], ["H", "8d", 0.1127, 0.1555, 0.5278], ["Cl", "4c", 0.197, 0.25, 0.8322], ["Cl", "8d", 0.149, 0.0633, 0.1455]], "relaxed_in": "r²SCAN+rVV10", "starting_structure": "a measured one from the Crystallography Open Database"}, "values": {"sites": {"Sn": {"isomer_shift_mm_per_s": 1.33, "quadrupole_splitting_mm_per_s": 2.21, "Vzz_1e21_V_per_m2": -26.5, "asymmetry": 0.18, "Vzz_axis": "along a (towards a neighbouring C)"}}}, "ground_state": {"method": "r²SCAN+rVV10", "program": "dft", "energy_above_hull_meV_per_atom": 42, "magnetic_order": "none"}, "notes_on_the_results": {"notes": ["By Löwdin's projections, Sn's valence shell holds 1.11 s and 1.67 p electrons, of which the p orbital along the axis of Vzz holds 0.64 electrons, and the two across it 0.51 each on average. These counts move charge from anions to cations, so they compare only between sites with like neighbours, and to about 0.03 electron. In our tests an imbalance of under 0.2 electron followed the gradient poorly. In a few test crystals an s electron was worth about +3.6 mm/s of shift, and a p electron −0.4.", "The remaining notes are on the crystal's structure and ground state.", "Its volume ends 6% smaller than in the measured structure from which it began. The calculation leaves out thermal and zero-point expansion."]}, "run_times": {"this_property": ["r²SCAN+rVV10 single point with electric field gradients (32 atoms, 72 k-points): 11 s on 16 vCPUs (AMD EPYC).", "r²SCAN+rVV10 single point (32 atoms, 72 k-points): 18 s on 16 vCPUs (AMD EPYC).", "Together these used 7.7 vCPU-minutes."]}}